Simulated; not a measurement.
{"formula": "C18H28Cl4N4O10S2Zn", "space_group": "P-1", "property": "electric field gradients and quadrupole couplings", "method": {"name": "r²SCAN+rVV10", "program": "dft", "known_error": "In our tests on 74 crystals, 83 quadrupole couplings of various elements lay typically 10% from the measured ones, and within 25% four times in five, though small ones can be far off."}, "notes": ["The gradients are for atoms at rest. Vzz is the tensor's principal value of largest size. A coupling is the size of eQVzz/h, for the isotope's tabulated quadrupole moment Q (Stone, IAEA, INDC(NDS)-0833, 2021). A site's number counts its element's sites in the structure's order.", "Our tests had no ²H, and no ¹⁴N in a molecule. Where water or a CH₃, NH₃ or NH₄ group turns, a measured coupling is an average, and can be far smaller.", "The remaining notes are on the crystal's structure and ground state.", "The gap in r²SCAN+rVV10 is typically 20 to 30% too narrow, by our tests."], "caution": "Some of these results are doubtful; see the notes after them.", "values": {"sites": {"N1": {"Vzz_1e21_V_per_m2": -6.81, "asymmetry": 0.06, "isotope": "14N", "quadrupole_coupling_size_MHz": 3.37, "highest_NQR_line_MHz": 2.58}, "N2": {"Vzz_1e21_V_per_m2": -7.11, "asymmetry": 0.1, "isotope": "14N", "quadrupole_coupling_size_MHz": 3.51, "highest_NQR_line_MHz": 2.72}, "H1": {"Vzz_1e21_V_per_m2": 2.59, "asymmetry": 0.07, "isotope": "2H", "quadrupole_coupling_size_MHz": 0.179, "highest_NQR_line_MHz": 0.137}, "H2": {"Vzz_1e21_V_per_m2": 2.8, "asymmetry": 0.05, "isotope": "2H", "quadrupole_coupling_size_MHz": 0.193, "highest_NQR_line_MHz": 0.147}, "H3": {"Vzz_1e21_V_per_m2": 2.68, "asymmetry": 0.08, "isotope": "2H", "quadrupole_coupling_size_MHz": 0.185, "highest_NQR_line_MHz": 0.143}, "H4": {"Vzz_1e21_V_per_m2": 2.68, "asymmetry": 0.09, "isotope": "2H", "quadrupole_coupling_size_MHz": 0.185, "highest_NQR_line_MHz": 0.143}, "H5": {"Vzz_1e21_V_per_m2": 2.7, "asymmetry": 0.07, "isotope": "2H", "quadrupole_coupling_size_MHz": 0.187, "highest_NQR_line_MHz": 0.143}, "H6": {"Vzz_1e21_V_per_m2": 2.56, "asymmetry": 0.06, "isotope": "2H", "quadrupole_coupling_size_MHz": 0.177, "highest_NQR_line_MHz": 0.136}, "H7": {"Vzz_1e21_V_per_m2": 2.73, "asymmetry": 0.06, "isotope": "2H", "quadrupole_coupling_size_MHz": 0.189, "highest_NQR_line_MHz": 0.144}, "H8": {"Vzz_1e21_V_per_m2": 2.75, "asymmetry": 0.07, "isotope": "2H", "quadrupole_coupling_size_MHz": 0.19, "highest_NQR_line_MHz": 0.146}, "H9": {"Vzz_1e21_V_per_m2": 2.64, "asymmetry": 0.08, "isotope": "2H", "quadrupole_coupling_size_MHz": 0.182, "highest_NQR_line_MHz": 0.14}, "H10": {"Vzz_1e21_V_per_m2": 2.74, "asymmetry": 0.07, "isotope": "2H", "quadrupole_coupling_size_MHz": 0.19, "highest_NQR_line_MHz": 0.145}, "H11": {"Vzz_1e21_V_per_m2": 2.8, "asymmetry": 0.09, "isotope": "2H", "quadrupole_coupling_size_MHz": 0.194, "highest_NQR_line_MHz": 0.149}, "H12": {"Vzz_1e21_V_per_m2": 2.63, "asymmetry": 0.08, "isotope": "2H", "quadrupole_coupling_size_MHz": 0.182, "highest_NQR_line_MHz": 0.14}, "H13": {"Vzz_1e21_V_per_m2": 2.82, "asymmetry": 0.09, "isotope": "2H", "quadrupole_coupling_size_MHz": 0.195, "highest_NQR_line_MHz": 0.151}, "H14": {"Vzz_1e21_V_per_m2": 2.7, "asymmetry": 0.06, "isotope": "2H", "quadrupole_coupling_size_MHz": 0.187, "highest_NQR_line_MHz": 0.143}, "Zn": {"Vzz_1e21_V_per_m2": 3.11, "asymmetry": 0.88, "isotope": "67Zn", "quadrupole_coupling_size_MHz": 9.16, "highest_NQR_line_MHz": 2.47}, "C1": {"Vzz_1e21_V_per_m2": 1.18, "asymmetry": 0.64}, "C2": {"Vzz_1e21_V_per_m2": -2.39, "asymmetry": 0.96}, "C3": {"Vzz_1e21_V_per_m2": -2.39, "asymmetry": 0.99}, "C4": {"Vzz_1e21_V_per_m2": 3.54, "asymmetry": 0.58}, "C5": {"Vzz_1e21_V_per_m2": 3.41, "asymmetry": 0.12}, "C6": {"Vzz_1e21_V_per_m2": 3.34, "asymmetry": 0.59}, "C7": {"Vzz_1e21_V_per_m2": 3.26, "asymmetry": 0.18}, "C8": {"Vzz_1e21_V_per_m2": 3.62, "asymmetry": 0.07}, "C9": {"Vzz_1e21_V_per_m2": 3.39, "asymmetry": 0.08}, "O1": {"Vzz_1e21_V_per_m2": 11.9, "asymmetry": 0.25, "isotope": "17O", "quadrupole_coupling_size_MHz": 7.36, "highest_NQR_line_MHz": 2.18}, "O2": {"Vzz_1e21_V_per_m2": -11.7, "asymmetry": 0.81, "isotope": "17O", "quadrupole_coupling_size_MHz": 7.22, "highest_NQR_line_MHz": 1.97}, "O3": {"Vzz_1e21_V_per_m2": 13.5, "asymmetry": 0.33, "isotope": "17O", "quadrupole_coupling_size_MHz": 8.35, "highest_NQR_line_MHz": 2.46}, "O4": {"Vzz_1e21_V_per_m2": -11.8, "asymmetry": 0.81, "isotope": "17O", "quadrupole_coupling_size_MHz": 7.28, "highest_NQR_line_MHz": 1.99}, "O5": {"Vzz_1e21_V_per_m2": 11.8, "asymmetry": 0.24, "isotope": "17O", "quadrupole_coupling_size_MHz": 7.32, "highest_NQR_line_MHz": 2.17}, "S": {"Vzz_1e21_V_per_m2": 2.9, "asymmetry": 0.87, "isotope": "33S", "quadrupole_coupling_size_MHz": 4.86, "highest_NQR_line_MHz": 2.72}, "Cl1": {"Vzz_1e21_V_per_m2": 38.4, "asymmetry": 0.27, "Vzz_axis": "towards a neighbouring C", "isotope": "35Cl", "quadrupole_coupling_size_MHz": 75.8, "highest_NQR_line_MHz": 38.3}, "Cl2": {"Vzz_1e21_V_per_m2": 38.0, "asymmetry": 0.23, "Vzz_axis": "towards a neighbouring C", "isotope": "35Cl", "quadrupole_coupling_size_MHz": 75.2, "highest_NQR_line_MHz": 37.9}}}, "structure": {"cell": {"a": 7.912, "b": 9.174, "c": 9.801, "alpha": 88.05, "beta": 96.67, "gamma": 108.41}, "sites": [["N", "2i", 0.3102, 0.2811, 0.7056], ["N", "2i", 0.3164, 0.7156, 1.0015], ["H", "2i", 0.1065, 0.7215, 0.1026], ["H", "2i", 0.1219, 0.3961, 0.7188], ["H", "2i", 0.2136, 0.4138, 0.5589], ["H", "2i", 0.1813, 0.517, 0.103], ["H", "2i", 0.3461, 0.5165, 0.7039], ["H", "2i", 0.303, 0.0822, 0.8083], ["H", "2i", 0.2474, 0.4847, 0.943], ["H", "2i", 0.4096, 0.5398, 0.089], ["H", "2i", 0.4353, 0.2835, 0.529], ["H", "2i", 0.4445, 0.2619, 0.0809], ["H", "2i", 0.4949, 0.9073, 0.9177], ["H", "2i", 0.4207, 0.6191, 0.3279], ["H", "2i", 0.499, 0.1759, 0.6687], ["H", "2i", 0.3768, 0.7571, 0.7988], ["Zn", "1a", 0, 0, 0], ["C", "2i", 0.0513, 0.1168, 0.3992], ["C", "2i", 0.0874, 0.8894, 0.5219], ["C", "2i", 0.1404, 0.0073, 0.4255], ["C", "2i", 0.2063, 0.787, 0.0363], ["C", "2i", 0.2426, 0.4094, 0.6704], ["C", "2i", 0.2368, 0.171, 0.7919], ["C", "2i", 0.2872, 0.5553, 0.036], ["C", "2i", 0.4657, 0.2799, 0.6403], ["C", "2i", 0.4432, 0.7836, 0.9033], ["O", "2i", -0.0121, 0.3344, 0.235], ["O", "2i", 0.1039, 0.1646, 0.8518], ["O", "2i", 0.1385, 0.1702, 0.1485], ["O", "2i", 0.2144, 0.9203, 0.9991], ["O", "2i", 0.2967, 0.3578, 0.3249], ["S", "2i", 0.1232, 0.2593, 0.2655], ["Cl", "2i", 0.1939, 0.7515, 0.5321], ["Cl", "2i", 0.3239, 0.0174, 0.3433]], "relaxed_in": "r²SCAN+rVV10", "starting_structure": "a measured one from the Crystallography Open Database"}, "ground_state": {"method": "r²SCAN+rVV10", "program": "dft", "energy_above_hull_meV_per_atom": 275, "magnetic_order": "none"}, "notes_on_the_results": {"notes": ["By Löwdin's projections, Cl1's p orbital along the axis of Vzz holds 1.24 electrons, and the two across it 1.92 each on average; Cl2's p orbital along the axis of Vzz holds 1.24 electrons, and the two across it 1.92 each on average. These counts move charge from anions to cations, so they compare only between sites with like neighbours, and to about 0.03 electron. In our tests such counts followed large changes of a gradient, but not always those of about 10%.", "Where the asymmetry is near 1, Vzz's sign and axis say little.", "The remaining notes are on the crystal's structure and ground state.", "Its volume ends 6% smaller than in the measured structure from which it began. The calculation leaves out thermal and zero-point expansion."]}, "run_times": {"this_property": ["r²SCAN+rVV10 single point with electric field gradients (67 atoms, 60 k-points): 33 s on 16 vCPUs (AMD EPYC).", "r²SCAN+rVV10 single point (67 atoms, 60 k-points): 50 s on 16 vCPUs (AMD EPYC).", "Together these used 22 vCPU-minutes."]}}